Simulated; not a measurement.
{"property": "binding of a point defect to a dislocation", "host": "AlN", "host_structure": "wurtzite", "dislocation": "threading screw (c-type) dislocation", "burgers_vector": "[0001], 4.98 Å long", "line": "[0001]", "form": "a bonding from a further search", "defect": "interstitial Li", "series": ["Interstitials at the threading screw (c-type) dislocation in AlN, by defect", "Interstitial Li at the dislocations of AlN, by dislocation"], "definition": "The defect's energy in the perfect crystal less that at its best place found at the core, each over the same cell without it, so that a positive value means attraction. The defect is defined by the atoms added and removed, and may take any shape. The main value has the Fermi level at the middle of each method's own gap, and on each side the charge that HSE06 makes stable there, among those found. The cores' own bands keep their filling.", "cell": "A periodic cell of 672 atoms, 10.0 Å long along the line, has two straight dislocations of opposite sign. Each lies 19 Å from the nearest other, and the cell was strained to cancel its mean stress, except along the line. One dislocation takes the defect.", "method": "Plane-wave PAW DFT in our DFT code, at 0 K, with no vibrations or spin–orbit coupling. Every run has a cutoff of 330 eV (the middle of its fade, and below the program's default for many elements) and Gaussian smearing of 0.01 eV. r²SCAN relaxed the structures, at its own lattice. The values in HSE06 and a dielectric-dependent r²SCAN hybrid (23.6% exact exchange, which is 1/ε∞ in r²SCAN) are single points on those. Each supercell's energy follows our DFT code's search for lower electronic states, magnetic ones included. The reference is a perfect supercell of 672 atoms with the same length along the line. Forces are under 0.02 eV/Å, at the k-point (¼, ¼, ¼). Charged cells have Kumagai and Oba's correction, with r²SCAN's static permittivity (a mean of 8.2), and the two cells are aligned by the potential at the atoms farthest from the cores. A charge counts only where our own test finds its carriers bound to the defect, and not spread through the cell or along a core. A carrier that only a hybrid's own relaxation would trap is missed.", "search": "At the core the learned potential PET-MAD made 96 relaxations, from unlike hollows and other places and from random leaps. At each charge of the main search another learned potential relaxed 76 starts. In 104 more in all, the interstitial had changed places with a near atom. DFT relaxed 18 structures: the lowest of those, and at other charges its own lowest and some with a bond opened. The perfect crystal was searched likewise, with 10 in DFT.", "known_errors": "This kind of calculation missed its small check against measurements. In Si, r²SCAN binds neutral O 44% and neutral B 90% more strongly than measured, and neutral Au 53% more weakly, though measurements average over sites. A weaker check of sites, mostly against images of nitride alloys, passed with 9 of 10: in eight cases in GaN, AlN and diamond (four from one experiment) r²SCAN puts the solute on the observed side of the core, as its size alone would, and in GaN it picks the dislocation that gathers more Al, but not the one that gathers more Mg. Binding energies in other hosts, and the charge levels, are unchecked. In 15 repeats, a cell with 1.8 times the atoms changed r²SCAN's binding by 0.025 eV (3%) on average, and by up to 0.08 eV (20%) for a charged dopant in GaAs. In 5, a longer line changed it by 0.016 eV (1%) on average. In 29 random cases, two searches from different seeds, one twice as wide and neither with exchanges of atoms, gave main values within 0.05 eV in 25. For a vacancy and an interstitial in SiC they differed by 0.6 and 0.7 eV (19 and 66%). In 6 cases the energy at some charge differed by over 0.1 eV, so the other charges and the levels are less sure. On 67 bindings in 14 semiconductors, r²SCAN in VASP differed by 0.024 eV (2%) on average, and at most by 0.18 eV (43%), for Cu in InP. That leaves out five in which VASP ended in another spin state, and those in which it gave no value. In 58 tests of r²SCAN, PBEsol and RPBE on small cells, these settings gave forces within 0.5% of those at 600 eV with the default cores.", "doubts": ["Some of these results are doubtful; see the notes after them."], "charge": {"at_the_core": 1, "in_the_perfect_crystal": 1}, "binding_energy_eV": {"r²SCAN": 2.72, "HSE06": 2.78, "dielectric-dependent r²SCAN hybrid": 2.93}, "agreement": "All find attraction. They span 0.21 eV, or 7% of their mean size.", "by_charge": {"+1": {"r²SCAN at the core": "2 N at 1.88–2.02 Å, 0.0 μB", "r²SCAN in the perfect crystal": "3 N + 6 Al at 1.92–2.36 Å, 0.0 μB", "binding_eV": {"r²SCAN": 2.72, "HSE06": 2.78}}, "0": {"r²SCAN at the core": "2 N at 1.90–2.11 Å, 1.0 μB", "r²SCAN in the perfect crystal": "3 N + 3 Al at 1.85–2.27 Å, 1.0 μB, and metastable, as freeing carriers to a band gains 0.22 eV"}, "−1": {"r²SCAN at the core": "3 N at 1.85–2.02 Å, 0.0 μB", "r²SCAN in the perfect crystal": "3 N + 1 Al at 1.81–2.23 Å, 0.0 μB, and metastable, as freeing carriers to a band gains 0.65 eV"}, "−3": {"r²SCAN at the core": "changes the other dislocation's bonds, probably by passing carriers to it", "r²SCAN in the perfect crystal": "leaves electrons in a band"}}, "charge_levels": {"about": "Transitions between the charges that count, in eV above the perfect crystal's valence edge, so with no shallow, hydrogen-like ones. HSE06 has only the charges that r²SCAN makes stable in or near its gap, at the core or in the crystal. The core's are given only within the window in which the clean core stays neutral, as judged by the clean array's bands and by opening or forming a bond to trap two carriers, with like trials of one. Here it's narrowed by a deeper trap, which separate runs found by relaxing a guest's charged form without the guest.", "r²SCAN": {"crystal's_gap": 4.91, "in_the_perfect_crystal": "none found", "window": [1.14, 3.24], "at_the_core": {"+1/−1": 2.63}, "binding_eV_with_the_Fermi_level_at_the_window's_ends": [2.72, 3.94]}, "HSE06": {"crystal's_gap": 5.59, "in_the_perfect_crystal": "none found", "window": [1.78, 3.77], "at_the_core": {"+1/−1": 3.23}, "binding_eV_with_the_Fermi_level_at_the_window's_ends": [2.78, 3.85]}}, "by_place": {"about": "r²SCAN's binding at each unlike place that it relaxed, with the charge +1 there and in the perfect crystal.", "columns": ["x from the core's middle (Å)", "y", "the clean site's volume (% over the crystal's)", "nearest atoms", "binding (eV)"], "rows": [[-3.1, -1.1, 5.6, "2 N at 1.88–2.02 Å", 2.72], [-0.6, -0.5, 9.7, "3 N at 1.83–1.98 Å", 2.14], [-0.5, -0.4, 9.7, "3 N + 1 Al at 1.85–2.31 Å", 2.05], [-2.0, 2.1, 5.2, "3 N at 1.85–1.98 Å", 1.39], [1.3, 0.2, 7.9, "4 N + 4 Al at 2.01–2.46 Å", 1.09]]}, "structures_in_r²SCAN": {"about": "Of the main states. Atoms are given in Å from the guest, with z along the line, and at the core y normal to {1-100}. The crystal's nearest neighbours are 1.89 Å apart. An interstitial's clean site is the six nearest atoms of the clean cell. A Löwdin charge depends on its basis, and suits only a comparison of the two places.", "clean_core": {"period_ang": 9.96, "in_9.96_ang_of_line": {"rings_of_3_4_5_or_7_atoms": {"4": 4}, "atoms_without_their_four_usual_neighbours": {"Al bonded to 3 N": 4, "N bonded to 3 Al": 4}}, "shortest_and_longest_bonds_ang": {"Al–N": [1.75, 2.12]}, "least_and_greatest_bond_angle_deg": [82, 162]}, "at_the_core": {"ang_from_the_core's_middle": 3.3, "clean_site's_Voronoi_volume_percent_over_the_crystal's": 5.6, "electron's_potential_energy_at_the_clean_site_over_the_far_atoms'_eV": 0.07, "nearest_atoms": "2 N at 1.88–2.02 Å", "host_atoms_that_moved_over_0.3_bonds": 6, "Lowdin_charge_e": 0.8, "moment_added_to_the_cell_muB": 0.0, "charge_correction_eV": 0.05, "atoms": ["Li 0.00 0.00 0.00", "N -1.60 -0.82 -0.56", "N 0.29 -0.14 1.99", "N 0.28 2.04 -1.37", "Al 0.13 1.86 1.86", "Al 2.21 1.10 -1.38", "Al -1.60 -2.50 0.32", "Al -1.51 -0.78 2.47", "Al -1.74 -0.66 -2.41", "N 3.01 0.46 0.13", "Al -3.08 0.18 -0.13", "Al -1.39 2.81 -0.65", "Al 1.01 -0.68 -3.00", "Al 1.46 -2.78 1.02", "N -0.45 0.33 -3.30", "N -1.44 2.76 1.27"]}, "in_the_perfect_crystal": {"nearest_atoms": "3 N + 6 Al at 1.92–2.36 Å", "host_atoms_that_moved_over_0.3_bonds": 0, "Lowdin_charge_e": 0.85, "moment_added_to_the_cell_muB": 0.0, "charge_correction_eV": 0.06, "atoms": ["Li 0.00 0.00 0.00", "N -1.52 -0.88 0.78", "N 0.00 1.76 0.78", "N 1.52 -0.88 0.78", "Al 0.00 1.90 -1.18", "Al -1.64 -0.95 -1.18", "Al 1.65 -0.95 -1.18", "Al -1.61 0.93 1.45", "Al 0.00 -1.86 1.45", "Al 1.61 0.93 1.45", "N -1.53 0.89 -1.67", "N 1.54 0.89 -1.67", "N 0.00 -1.77 -1.67"]}}, "notes_on_the_results": {"doubts": ["Atoms over two bonds from the defect moved by up to 0.9 Å, so the core has shifted or been rebuilt, and the value holds for one defect in each 10 Å of line."]}, "run_times": ["r²SCAN relaxation of the host alone in the dipole's cell, with a search for lower electronic states, in our DFT code (672 atoms): 553 s on 16 vCPUs (AMD EPYC).", "a search of a defect's sites and shapes, with the learned potential PET-MAD, 2 runs (672 atoms): 189 to 642 s each on 16 vCPUs (AMD EPYC, Intel Xeon).", "r²SCAN relaxation of the defect in the dipole's cell, with a search for lower electronic states, in our DFT code, 18 runs (673 atoms): 23 to 81 s each on one H100.", "relaxations with a learned potential, and not DFT, 15 runs (673 atoms): 9 to 37 s each on one shared H100.", "r²SCAN relaxation of the host after the guest has left, in the dipole's cell, with a search for lower electronic states, in our DFT code, 7 runs (672 atoms): 23 to 32 s each on one H100.", "HSE06 single point of the defect in the dipole's cell, with a search for lower electronic states, in our DFT code, 2 runs (673 atoms): 42 s each on one H100.", "HSE06 single point of the host alone in the dipole's cell, with a search for lower electronic states, in our DFT code (672 atoms): 37 s on one H200.", "r²SCAN relaxation of carriers that the clean core traps, in the dipole's cell, with a search for lower electronic states, in our DFT code, 11 runs (672 atoms): 645 to 8,561 s each on 16 vCPUs (AMD EPYC, Intel Xeon).", "r²SCAN relaxation of the host after the guest has left, in the dipole's cell, with a search for lower electronic states, in our DFT code, 3 runs (672 atoms): 529 to 1,340 s each on 16 vCPUs (AMD EPYC, Intel Xeon).", "HSE06 single point of carriers that the clean core traps, in the dipole's cell, with a search for lower electronic states, in our DFT code, 4 runs (672 atoms): 1,423 to 1,816 s each on 32 vCPUs (AMD EPYC 9755, Intel Xeon).", "dielectric-dependent r²SCAN hybrid single point of the defect in the dipole's cell, with a search for lower electronic states, in our DFT code (673 atoms): 62 s on one H100.", "dielectric-dependent r²SCAN hybrid single point of the host alone in the dipole's cell, with a search for lower electronic states, in our DFT code (672 atoms): 53 s on one H200.", "r²SCAN relaxation of the host alone in the perfect supercell, with a search for lower electronic states, in our DFT code (672 atoms): 371 s on 16 vCPUs (AMD EPYC).", "r²SCAN relaxation of the defect in the perfect supercell, with a search for lower electronic states, in our DFT code, 10 runs (673 atoms): 24 to 58 s each on one H100.", "HSE06 single point of the defect in the perfect supercell, with a search for lower electronic states, in our DFT code, 3 runs (673 atoms): 39 to 51 s each on one H100.", "HSE06 single point of the host alone in the perfect supercell, with a search for lower electronic states, in our DFT code (672 atoms): 45 s on one H200.", "dielectric-dependent r²SCAN hybrid single point of the defect in the perfect supercell, with a search for lower electronic states, in our DFT code (673 atoms): 64 s on one H100.", "dielectric-dependent r²SCAN hybrid single point of the host alone in the perfect supercell, with a search for lower electronic states, in our DFT code (672 atoms): 54 s on one H200."]}